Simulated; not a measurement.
{"formula": "BiCuOSe", "space_group": "P4/nmm", "property": "Seebeck coefficient against doping and temperature", "of": {"carriers": "electrons"}, "method": {"name": "Boltzmann equation at a constant relaxation time, on r²SCAN's bands with spin–orbit coupling", "program": "The DFT code and BoltzTraP2 26.3.1", "known_error": "In our tests on 18 doped crystals with gaps under 1 eV in r²SCAN, it missed 76 measured coefficients by 24 μV/K in the median, and nine in ten by under 100. Our checks add no k-points between the lines that a note describes, so a value can occasionally be off by several times what they show, above all where many bands cross near an edge, as in a supercell."}, "notes": ["The undoped values hang on the gap, and the coefficient above all on the assumption that electrons and holes have the same relaxation time.", "Each mass is that of one parabolic band with as many electrons and the same conductivity or Seebeck coefficient. Those are of the electrons alone, and count the undoped crystal's own among them.", "The values without an axis are for grains of all orientations side by side.", "While one sign of carrier conducts, the coefficient depends on how the relaxation time changes with energy, and not on its length. The second set of values has scattering in proportion to the density of states, which in doped crystals missed measurements by more, nearly always falling short, and sometimes had the wrong sign.", "Doping only moves the Fermi level in the static crystal's bands, which is crude at 10²¹ per cm³. Phonon drag and polarons are left out, and whether the crystal can be so doped or so heated isn't calculated.", "The remaining notes are on the crystal's structure and ground state.", "The ground state's two gaps alone don't show whether spin–orbit coupling has inverted the bands.", "r²SCAN puts Cu's and Ag's filled d levels too high, so such a compound's gap is typically 0.6 to 1.1 eV too narrow, and can close.", "With spin–orbit coupling a gap in r²SCAN is usually too narrow, unless the bands are inverted, so it needn't be nearer the real one than the gap without."], "caution": "Some of these results are doubtful; see the notes after them.", "structure": {"origin_choice": 2, "cell": {"a": 3.916, "c": 9.035}, "sites": [["Bi", "2c", 0.25, 0.25, 0.3612], ["Cu", "2a", 0.75, 0.25, 0], ["O", "2b", 0.75, 0.25, 0.5], ["Se", "2c", 0.25, 0.25, 0.8276]], "relaxed_in": "r²SCAN", "starting_structure": "a calculated one from the Materials Project"}, "values": {"net_doping_per_cm3": [1e+18, 1e+19, 1e+20, 1e+21], "seebeck_coefficient_microvolt_per_K": {"300 K": [-262, -128, -63, null], "600 K": [-125, -174, -123, null], "900 K": [-118, -134, -168, null]}, "seebeck_coefficient_with_scattering_by_density_of_states_microvolt_per_K": {"300 K": [-203, -50, -33, null], "600 K": [-141, -108, -41, null], "900 K": [-109, -103, -61, null]}, "seebeck_coefficient_by_axis_microvolt_per_K": {"a": {"300 K": [-265, -134, -66, null], "600 K": [-135, -184, -124, null], "900 K": [-122, -137, -164, null]}, "c": {"300 K": [-247, -95, 4, null], "600 K": [-49, -97, -108, null], "900 K": [-80, -102, -221, null]}}, "conductivity_over_relaxation_time_1e18_per_ohm_m_s": {"300 K": [0.15, 1.2, 8.1, null], "600 K": [0.99, 1.4, 7.8, null], "900 K": [3.4, 3.7, 7.9, null]}, "conductivity_over_relaxation_time_by_axis_1e18_per_ohm_m_s": {"a": {"300 K": [0.19, 1.5, 12, null], "600 K": [1.3, 1.9, 11, null], "900 K": [4.7, 5.0, 11, null]}, "c": {"300 K": [0.078, 0.56, 1.1, null], "600 K": [0.36, 0.47, 1.2, null], "900 K": [0.92, 0.96, 1.8, null]}}, "undoped_seebeck_coefficient_microvolt_per_K": {"300 K": -176, "600 K": -115, "900 K": -116}, "undoped_seebeck_coefficient_with_scattering_by_density_of_states_microvolt_per_K": {"300 K": -322, "600 K": -145, "900 K": -109}, "undoped_seebeck_coefficient_by_axis_microvolt_per_K": {"a": {"300 K": -177, "600 K": -125, "900 K": -120}, "c": {"300 K": -172, "600 K": -40, "900 K": -77}}, "undoped_conductivity_over_relaxation_time_1e18_per_ohm_m_s": {"300 K": 0.043, "600 K": 0.96, "900 K": 3.4}, "undoped_conductivity_over_relaxation_time_by_axis_1e18_per_ohm_m_s": {"a": {"300 K": 0.054, "600 K": 1.3, "900 K": 4.7}, "c": {"300 K": 0.022, "600 K": 0.35, "900 K": 0.92}}, "undoped_carriers_of_each_sign_per_cm3": {"300 K": 2.4e+17, "600 K": 7.8e+18, "900 K": 3.5e+19}, "fermi_level_above_the_conduction_band_bottom_eV": {"300 K": [-0.01, 0.08, 0.23, null], "600 K": [0.01, 0.05, 0.21, null], "900 K": [0.06, 0.07, 0.18, null]}, "conductivity_mass_in_electron_masses": {"300 K": [0.2, 0.23, 0.35, null], "600 K": [0.28, 0.29, 0.36, null], "900 K": [0.35, 0.36, 0.39, null]}, "seebeck_mass_in_electron_masses": {"300 K": [0.18, 0.23, 0.46, null], "600 K": [0.32, 0.34, 0.5, null], "900 K": [0.51, 0.52, 0.62, null]}, "highest_power_factor_over_relaxation_time_1e10_W_per_m_K2_s": {"300 K": 9.0, "600 K": 30, "900 K": 55}, "doping_at_that_power_factor_per_cm3": {"300 K": 7e+20, "600 K": 8e+20, "900 K": 1e+21}, "seebeck_coefficient_at_that_power_factor_microvolt_per_K": {"300 K": -45, "600 K": -79, "900 K": -103}, "with_a_coefficient_of_at_least_100_microvolt_per_K": {"highest_power_factor_over_relaxation_time_1e10_W_per_m_K2_s": {"300 K": 2.8, "600 K": 14}, "doping_at_that_power_factor_per_cm3": {"300 K": 3e+19, "600 K": 2e+20}, "seebeck_coefficient_at_that_power_factor_microvolt_per_K": {"300 K": -100, "600 K": -101}}, "gap_of_these_bands_eV": 0.21}, "ground_state": {"method": "r²SCAN", "program": "dft", "energy_above_hull_meV_per_atom": 0, "magnetic_order": "none"}, "notes_on_the_results": {"notes": ["The undoped crystal's own electrons and holes change the coefficient by 10 μV/K or more up to 10¹⁸ per cm³ at 300 K, up to 10¹⁹ at 600 K and up to 10²⁰ at 900 K, and the second set's often at heavier doping and lower temperature too. Those values hang on the gap, and on giving electrons and holes the same relaxation time. r²SCAN usually makes a gap too narrow. HSE06 gives these bands a gap of 0.72 eV.", "The bands have a gap of 0.21 eV, against a gap of 0.56 eV without spin–orbit coupling.", "Within 0.3 eV of their bottom, the conduction bands have minima at Z (one valley) and at Γ (one valley, 0.15 eV higher). Valleys with a barrier of under 15 meV between them count as one. Where two bands cross, the interpolation can make the crossing look like a valley.", "The sums count the calculated bands' states within 1.2 eV of the band edges, with BoltzTraP2's limit on the Fermi function's argument (fd._FD_XMAX) set to 60. For the second set, our script finds the mean squared velocity at each energy in bins of 0.005 meV, on up to eight randomly shifted k-meshes.", "BoltzTraP2 interpolated the bands from 1,071 k-points that symmetry leaves distinct, and misses further points near the edges by about 1 meV. The crystal's lattice planes lie up to 9.0 Å apart, so each k-point near a band edge was put on a line of 16 across the zone, at right angles to those planes. As a check, the sums were repeated with lines of half as many, and with a Fourier series that is smoother from one line to the next, and on a coarser mesh of the interpolated bands, each time with other random shifts. That changes the given tables of Seebeck coefficients and conductivities by 3% or less, with a coefficient's size taken as at least 86 μV/K and at most 500.", "A null Seebeck coefficient at one doping is where the Fermi level would lie over 0.5 eV beyond the gap, which wasn't calculated.", "The highest power factor is sought among the dopings of 10¹⁷ to 10²¹ per cm³ that give the coefficient the carriers' own sign, and leave the Fermi level within 0.5 eV of the gap. At 300, 600 and 900 K it is still rising at one of those limits. At 300 and 600 K its coefficient is under 100 μV/K in size, so the carriers' own conduction of heat would leave a poor thermoelectric."]}, "run_times": {"this_property": ["r²SCAN+SOC single point with band energies, 3 runs (8 atoms, 128 k-points): from 13 s (bands at 40 k-points) to 21 s (bands at 134 k-points) on 16 vCPUs (AMD EPYC), summing to 55 s.", "r²SCAN+SOC single point with band energies, 5 runs (8 atoms, 128 k-points): from 14 s (bands at 3 k-points) to 3.1 min (bands at 204 k-points) on 4 vCPUs, summing to 9.4 min.", "BoltzTraP2, band interpolation and Boltzmann transport, 4 runs (8 atoms, 6 bands): from 24 s to 74 s (both of those: 1,071 irreducible k-points) on 4 vCPUs (AMD EPYC), summing to 2.8 min.", "BoltzTraP2, band interpolation and search for valleys (8 atoms, 6 bands, 264 irreducible k-points): 9 s on 4 vCPUs (AMD EPYC).", "Together these used 64 vCPU-minutes."]}}